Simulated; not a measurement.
{"formula": "TiF3", "space_group": "Pm-3m", "property": "relaxed structure and ground state", "method": {"name": "BLYP", "program": "dft", "in_general": "The crystal is relaxed with density functional theory in a plane-wave PAW code, using BLYP, a GGA functional, with spin. DFT starts from a learned potential's guess (PET-MAD or PET-OMat) where that lies near the starting structure, and from the starting structure too where the guess goes far. A few collinear magnetic orders are tried wherever a moment survives, and the relaxation keeps the starting symmetry unless such an order lowers it. All this is at 0 K, for perfectly ordered crystals, without zero-point energy, spin–orbit coupling, a Hubbard U or long-range dispersion forces.", "caveats": ["The ground state's runs didn't search the filling of the open d or f shell, so a state of lower energy, perhaps with a gap, may have been missed."]}, "caution": "Some of these results are doubtful; see the notes after them.", "values": {"volume_Å3_per_atom": 15.68, "density_g_per_cm3": 2.78, "formation_energy_eV_per_atom": -3.505, "band_gap_eV": 0.0, "magnetic_order": "ferromagnetic", "net_spin_moment_μB_per_formula_unit": 1.0, "largest_atomic_spin_moment_μB": 0.73}, "structure": {"cell": {"a": 3.973}, "sites": [["Ti", "1a", 0, 0, 0], ["F", "3d", 0.5, 0, 0]], "relaxed_in": "BLYP", "starting_structure": "a measured one from the Crystallography Open Database", "before_relaxation": {"space_group": "R-3c", "cell": {"a": 5.434, "c": 13.642}, "sites": [["Ti", "6b", 0, 0, 0], ["F", "18e", 0.4397, 0, 0.25]]}}, "measured": ["The calculation began from the structure of COD 1540115 (Hoppe and Becker, Zeitschrift für anorganische und allgemeine Chemie 568, 126, 1989)."], "notes_on_the_results": {"notes": ["Relaxed TiF₃: space group Pm-3m, 4 atoms in the primitive cell, 15.68 Å³ per atom, 2.78 g/cm³", "The crystal began in space group R-3c with 8 atoms in the primitive cell, and ended within 0.03 Å of this higher symmetry.", "Neighbours: Ti has 6 F at 1.99 Å [TiF₆ octahedron]. F has 2 Ti at 1.99 Å (180° apart). The shortest Ti–Ti distance is 3.97 Å.", "DFT ends in this structure both from the starting structure and from a learned potential's guess.", "Formation energy: −3.505 eV per atom, from hcp Ti (space group P6_3/mmc) and F₂ molecules.", "Magnetism: ferromagnetic, with a net moment of 1.00 μB per formula unit (μ₀M = 0.186 T). The pairs that F bridges at over 140° are Ti–F–Ti at 3.97 Å (180°). The moments within atomic spheres, whose radii are about 0.4 of each atom's shortest bond and so grow with it, are Ti 0.73 μB.", "This is the lowest state found from 11 collinear starts. On the structure relaxed from parallel spins, rougher runs with fewer k-points give the states these energies in meV per Ti, by the share of Ti–Ti pairs that are opposed: parallel, 0; 1/6 at 3.97 Å, +24; half at 3.97 Å, +30; 1/3 at 3.97 Å, +31. With each relaxed and with the full k-points, the best other state of short period lies 26 meV per Ti higher. An order that turns over less often, as with two layers up and two down, or unevenly, as with one spin in four, lies closer to parallel spins, at +16.9 meV per Ti with the full k-points, but isn't counted as the best other state. The list leaves out further states, from +62 up.", "The Ti ions lie on a symmetry axis with their d level partly filled. Uniform strains that split it led to no clearly lower state, but no run started from a Jahn–Teller distortion that alternates from ion to ion. So BLYP could have missed a gap that needs such a distortion, or an order of the orbitals or charges.", "Band gap (BLYP): none, so it is a metal. The density of states at the Fermi level, averaged over about 0.1 eV, is 0.59 per eV per atom. Its spin polarisation is 100%, in favour of the majority spin. It is a half-metal: the minority spin has a gap of 5.67 eV, with the Fermi level 5.26 eV above the gap's lower edge."]}, "run_times": {"this_calculation": ["BLYP single point, 15 runs: from 3 s (8 atoms, 98 k-points, spin-polarised, light settings) to 9 s (16 atoms, 108 k-points, spin-polarised, light settings) on 4 vCPUs (AMD EPYC), summing to 76 s.", "BLYP single point (32 atoms, 64 k-points, spin-polarised, light settings): 6 s on 16 vCPUs (AMD EPYC).", "BLYP relaxation, 9 runs (spin-polarised): from 8 s (8 atoms, 1,024 k-points, 5 steps) to 59 s (32 atoms, 256 k-points, 4 steps) on 16 vCPUs (AMD EPYC), summing to 2.8 min.", "BLYP relaxation, 2 runs (8 atoms): 7 s (7×7×7 k-mesh, 6 steps) and 8 s (5×5×5 k-mesh, spin-polarised, 7 steps) on 4 vCPUs (AMD EPYC).", "BLYP single point, 2 runs (8 atoms, 98 k-points, spin-polarised, light settings): 30 to 34 s each on 4 vCPUs (AMD EPYC).", "BLYP single point (8 atoms, 98 k-points, spin-polarised, light settings): 10 s on 16 vCPUs (AMD EPYC).", "BLYP single point with band energies, 2 runs (4 atoms, 3,456 k-points, spin-polarised): 4 s (bands at 4 k-points) and 7 s (bands at 140 k-points) on 4 vCPUs (AMD EPYC).", "Together these used 60 vCPU-minutes."]}}